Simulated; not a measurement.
{"property": "adsorption energy", "adsorbate": "hexane", "adsorbate_name": "hexane", "adsorbate_formula": "C6H14", "surface": "bare Cu(111)", "series": ["Adsorption of the straight alkanes on bare Cu(111), changing the chain's length", "Adsorption of hexane on the metals, nitrides and oxides that meet in selective deposition, changing the surface"], "definition": "The energy of the slab with one adsorbate, less those of the relaxed clean slab and the free adsorbate, so that a negative one means binding. It has no zero-point, thermal or spin–orbit term.", "method": "Plane-wave PAW DFT, with a dipole correction and Gaussian smearing of 0.2 eV, extrapolated to none. r²SCAN+rVV10 relaxed the slabs at a cutoff of 570 eV with a shifted 2×2 mesh, and their energies are single points with a shifted 3×3 mesh. rev-vdW-DF2 and vdW-DF2 each relaxed the lowest structure and its references again, with no search of its own (so a looser form may be lower in it) and with the slab scaled to its own lattice, at 510 eV (570 for vdW-DF2). The free adsorbate is in a box, at Γ with 0.01 eV of smearing, relaxed from a conformer that the learned potential OrbMol chose. The DFT code's cutoffs are the middle of a smooth edge, and its single points have its search for lower electronic states. The slab's runs have no spin.", "slab": "The slab was cut from the bulk crystal, with 4 atomic layers. The lowest 2 are held at the bulk's places. Its pattern was then repeated in a wider cell. Its cell has 108 Cu, and one adsorbate on one side, which is 0.67 per nm².", "search": "The learned potential PET-MAD with D3 and another learned potential proposed poses from 240 starts and 48 further moves. DFT took a few steps in 10 trials, and went on to relax 3. The search was for the whole molecule, and didn't look for its reactions, whose products may lie much lower. Starts were put in contact, so a barrier may lie between the gas and a structure here.", "known_errors": "Against 16 measured energies of NH₃ and small organic molecules on Cu, Ag, Au and Pt, r²SCAN+rVV10 failed our check. It missed them by 0.22 eV on average (31% of their mean), always binding too strongly, and changes between like cases by 0.22 eV (42%). The other methods' errors in the energies were 11% in rev-vdW-DF2, 34% in vdW-DF2 and 55% in RPBE (4 cases). Against the RPA on its own structures, on Cu, Ru, Mo and TiN, r²SCAN+rVV10 bound molecules more strongly by 0.42 eV on average (44%, in 38 cases), and atoms and radicals by 0.45 eV (12%, in 17). rev-vdW-DF2 did so by 21% and 13%. In 70 random cases, two searches that were at least as thorough as this one differed by over 0.05 eV in five (by up to 1.2 eV, or about 50%), and in a sixth only one of them found a minimum with the molecule whole. So a lower structure is missed in a few per cent or more. In 25 cases, 1.3 to 2 times the area moved the energy by 0.02 eV on average (1%), and 0.19 at most. On ten metallic faces two more held layers moved CO's and O's energies by 0.06 eV on average (2%), and by 0.13 at most.", "adsorption_energy_eV": {"r²SCAN+rVV10": -0.77, "rev-vdW-DF2": -0.59, "vdW-DF2": -0.51}, "agreement": "The 3 functionals agree on the sign. They span 0.26 eV, or 34% of r²SCAN+rVV10's value.", "log10_of_the_desorption_rate_per_s": {"about": "Only an estimate, which takes the binding energy for the barrier. Its prefactor of 1e16 per second is assumed, and could be off by two or three powers of ten. Each 0.1 eV of error in the energy is about another, and r²SCAN+rVV10 mostly binds too strongly, so the true rate is probably higher, and may lie outside the range. A reaction may come first.", "150 °C": {"r²SCAN+rVV10": 7, "range_over_the_functionals": [7, 10]}, "300 °C": {"r²SCAN+rVV10": 9, "range_over_the_functionals": [9, 12]}}, "in_r²SCAN+rVV10": {"geometry": {"about": "A bond here is a distance within 0.4 Å of the sum of two covalent radii, or 0.3 Å with H.", "binding": "No atom of it is within bonding distance of the surface, and it has no ordinary hydrogen bond.", "pair_that_comes_nearest_to_a_bond_ang": {"adsorbate H to surface Cu": 2.41}, "height_of_its_lowest_C_over_the_outermost_Cu_ang": 3.31, "its_most_changed_bonds_free_and_adsorbed_ang": {"C–H": [[1.095, 1.105], [1.095, 1.105], [1.097, 1.106], [1.097, 1.106]]}, "largest_move_in_the_slab_but_for_H_ang": {"Cu": 0.02}, "shortest_distance_to_its_periodic_images_ang": 6.43}, "parts_of_the_energy_eV": {"straining_the_slab": 0.0, "straining_the_adsorbate": 0.01, "between_its_periodic_images_without_the_slab": 0.0, "joining_the_two_in_those_shapes": -0.78}, "rVV10's_term_within_the_whole_eV": -0.5, "bader_charges_e": {"net_on_the_adsorbate's_atoms": -0.06}, "dipole_of_the_free_adsorbate_debye": 0.0, "work_function_clean_and_covered_eV": [4.94, 4.5], "d_band_centre_of_the_clean_site_from_the_fermi_level_eV": {"Cu": -2.6}, "other_relaxed_structures": [{"binding": "No atom of it is within bonding distance of the surface, and it has no ordinary hydrogen bond.", "energy_from_the_same_zero_eV": -0.72}, {"binding": "Its H is near enough to the surface's Cu for a long or partial bond.", "closest_bonds": ["adsorbate H (which had bonds to 1 C) to surface Cu, 2.20 Å"], "energy_from_the_same_zero_eV": -0.68}], "structure": {"about": "In Å, from the slab's nearest atom, with z along the outward normal.", "cell_ang": [[13.081, 0.0, 0.0], [-6.541, 11.329, 0.0], [0.0, 0.0, 30.0]], "adsorbate": ["C -0.26 2.15 3.32", "C 0.33 0.75 3.30", "C 1.85 0.75 3.32", "C 2.46 -0.64 3.32", "C 3.98 -0.65 3.31", "C 4.57 -2.04 3.33", "H -1.35 2.14 3.24", "H 0.12 2.75 2.48", "H 0.02 2.69 4.24", "H -0.05 0.17 4.15", "H -0.01 0.22 2.40", "H 2.21 1.31 4.20", "H 2.22 1.31 2.44", "H 2.10 -1.21 4.19", "H 2.09 -1.20 2.44", "H 4.36 -0.06 4.16", "H 4.33 -0.11 2.41", "H 4.30 -2.58 4.25", "H 4.20 -2.64 2.49", "H 5.66 -2.03 3.26"], "nearest_atoms_of_the_slab": ["Cu 0.00 0.00 0.00", "Cu 4.37 0.00 0.00", "Cu 2.18 -1.26 0.00", "Cu 2.19 1.27 -0.01", "Cu 0.00 2.53 -0.01", "Cu 4.37 -2.52 0.00", "Cu 0.01 5.04 -0.01", "Cu 2.19 3.78 -0.01", "Cu -2.18 1.26 -0.01", "Cu 2.19 -3.78 -0.01", "Cu 4.37 -5.04 -0.01", "Cu 6.55 -1.26 -0.01", "Cu 0.00 -2.52 0.00", "Cu 4.37 2.53 -0.01", "Cu -2.18 3.78 -0.01", "Cu -2.18 -1.26 0.00", "Cu 6.55 1.26 0.00", "Cu 6.55 -3.78 0.00"]}}, "as_the_other_functionals_relaxed_it": {"rev-vdW-DF2": {"lattice_longer_by_percent": 1.3, "distance_from_its_H_to_Cu_ang": 2.48}, "vdW-DF2": {"lattice_longer_by_percent": 5.4, "distance_from_its_H_to_Cu_ang": 2.82}}, "orbital_levels_from_the_vacuum_eV": {"about": "An empty level within 1.2 eV of the vacuum is left out.", "r²SCAN+rVV10": {"free_adsorbate": {"highest_filled": -7.59}}}, "runs_below": "They are those on the slab with its adsorbate, and any that ran out of memory. The references' had like inputs, and are left out with their warnings. The first steps were stopped after six on purpose, which the DFT code can call a failure.", "run_times": ["relaxations with a learned potential, and not DFT (128 atoms): 24 s on one shared H100.", "search for poses with the learned potential PET-MAD-S 1.6.0 and D3 (128 atoms): 1,265 s on 16 vCPUs (Intel Xeon).", "r²SCAN+rVV10 first steps from several poses in the DFT code, 3 runs (128 atoms): 2,571 to 4,385 s each on 8 vCPUs (AMD EPYC, Intel Xeon).", "r²SCAN+rVV10 relaxation, 2 runs (128 atoms): 227 to 295 s each on 8 vCPUs (AMD EPYC).", "r²SCAN+rVV10 single point, 3 runs (128 atoms): 674 to 973 s each on 16 vCPUs (AMD EPYC).", "rev-vdW-DF2 relaxation (128 atoms): 732 s on 8 vCPUs (AMD EPYC).", "rev-vdW-DF2 single point (128 atoms): 158 s on 16 vCPUs (AMD EPYC).", "run in the DFT code that needed more memory: 525 s on 8 vCPUs (Intel Xeon).", "vdW-DF2 relaxation (128 atoms): 285 s on 16 vCPUs (AMD EPYC).", "vdW-DF2 single point (128 atoms): 94 s on 32 vCPUs (AMD EPYC)."]}